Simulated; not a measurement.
{"formula": "ZnSe", "space_group": "R3m", "property": "spontaneous polarisation and its reversal", "method": {"name": "r²SCAN, by the Berry phase along a path from a relaxed non-polar structure, at 0 K", "program": "The DFT code, with our own scripts for that structure, the path, the branch and the barrier", "known_error": "In our tests on 22 ferroelectric phases, the polarisation at 0 K was typically 28% from the one measured at finite temperature and usually too high, by half or more in all five with barriers under 5 meV per atom. At worst it was 6.6 times the measured one in SrBi₂Ta₂O₉ and 3.5 times in Sn₂P₂S₆, or 1.9 and 2.3 times other published values, which we took up only after seeing those misses. No measurement tests the barrier or the field."}, "notes": ["The polarisation is the change from the reference, a non-polar structure halfway to the reversed crystal, on the one branch that the Berry phase follows over 6 points of a path from there to the crystal, which are interpolated and not relaxed. It is the charge that this route carries, and one that moves other atoms, or turns whole molecules, can give another size or the opposite sign.", "The reference was relaxed with its symmetry held, and is given with its own axes, origin and order of sites.", "The shifts of the crystal's sites run from the reference to the crystal, and are measured from the mean of the Se atoms.", "The reference is the top of the path. Another route could be easier.", "The ideal field comes from the path's steepest slope of the energy against the polarisation, with the whole crystal turning over at once. Real crystals switch at far lower fields, by moving the walls between domains, if they don't break down first.", "Of three far references that were found, DFT was given only the two that a learned potential, PET-OMat, chose after relaxing each itself. No value here is the potential's.", "References were sought only in the crystal's primitive cell. An antipolar order that needs a larger cell wasn't tried, and could lie far lower, even below the crystal.", "The remaining notes are on the crystal's structure and ground state.", "The gap in r²SCAN is typically 20 to 30% too narrow, by our tests."], "caution": "Some of these results are doubtful; see the notes after them.", "structure": {"cell": {"a": 4.001, "c": 49.239}, "sites": [["Zn", "3a", 0, 0, 0], ["Zn", "3a", 0, 0, 0.1334], ["Zn", "3a", 0, 0, 0.2668], ["Zn", "3a", 0, 0, 0.4001], ["Zn", "3a", 0, 0, 0.5335], ["Se", "3a", 0, 0, 0.0499], ["Se", "3a", 0, 0, 0.1833], ["Se", "3a", 0, 0, 0.3166], ["Se", "3a", 0, 0, 0.45], ["Se", "3a", 0, 0, 0.5834]], "relaxed_in": "r²SCAN", "starting_structure": "a calculated one from the Alexandria database"}, "values": {"spontaneous_polarisation_μC_per_cm2": 57.7, "switching_barrier_upper_bound_meV_per_atom": 290, "polar_well_depth_upper_bound_meV_per_atom": 290, "ideal_switching_field_upper_bound_MV_per_cm": 74.8, "its_components_along_the_axes_μC_per_cm2": {"c": 57.7}, "quanta_between_branches_μC_per_cm2": {"c": 347}, "shifts_along_the_polarisation_Å": {"Zn1": 0.2, "Zn2": 0.16, "Zn3": 0.83, "Zn4": 1.49, "Zn5": 1.45, "Se1": 0.04, "Se2": 0.01, "Se3": -0.01, "Se4": -0.05, "Se5": 0.0}, "reference_band_gap_eV": 0.84, "reference_energy_above_the_crystal_meV_per_atom": 290, "reference_structure": {"space_group": "C2/m", "cell": {"a": 6.77, "b": 4.346, "c": 16.704, "beta": 99.28}, "sites": [["Zn", "2a", 0, 0, 0], ["Zn", "4i", 0.1008, 0, 0.3595], ["Zn", "4i", 0.2846, 0, 0.7624], ["Se", "2b", 0, 0.5, 0], ["Se", "4i", 0.0486, 0, 0.2003], ["Se", "4i", 0.2314, 0, 0.6028]]}}, "ground_state": {"method": "r²SCAN", "program": "dft", "energy_above_hull_meV_per_atom": 0, "magnetic_order": "none"}, "notes_on_the_results": {"notes": ["The path has a gap at every point that was calculated.", "The search went on to far references, which take a large shear, or a shift of over 1.2 Å for some atom or 0.56 Å as a root mean square. Their paths' values are printed only for comparison, since a real crystal may well not switch by so long a route.", "A far one, in space group C2/m, lies 289 meV per atom above the crystal. Its unrelaxed path's barrier is 351 meV per atom, and it carries 57.7 μC/cm²."]}, "run_times": {"this_property": ["r²SCAN relaxation, 2 runs (10 atoms, 48 k-points, 11 steps): 42 to 46 s each on 4 vCPUs (Intel Xeon).", "r²SCAN relaxation, 6 runs (10 atoms): from 11 s to 30 s (both of those: 162 k-points, 2 steps) on 16 vCPUs (Intel Xeon), summing to 1.9 min.", "r²SCAN single point with band energies, 2 runs (10 atoms): 11 s (110 k-points, bands at 175 k-points) and 20 s (98 k-points, bands at 174 k-points) on 16 vCPUs.", "r²SCAN single point with band energies, 3 runs (10 atoms): from 25 s (98 k-points, bands at 23 k-points) to 32 s (98 k-points, bands at 11 k-points) on 4 vCPUs (Intel Xeon), summing to 86 s.", "r²SCAN single point with Berry-phase polarisation, 16 runs (10 atoms, 6×6×6 k-mesh): 42 to 86 s each on 4 vCPUs (Intel Xeon), summing to 16 min.", "The learned potential PET-OMat, screening of polarisation-switching paths (10 atoms, 3 paths): 16 s on 4 vCPUs (Intel Xeon).", "r²SCAN single point (10 atoms, 196 k-points): 16 s on 16 vCPUs (Intel Xeon).", "Together these used 2.0 vCPU-hours."]}}